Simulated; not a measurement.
{"formula": "TlSn2Cl5", "space_group": "I4/mcm", "property": "relaxed structure and formation energy", "method": {"name": "r²SCAN+rVV10", "program": "our DFT code"}, "notes": ["A learned potential took the relaxation's first steps, and DFT finished it. No distortion of lower symmetry was looked for, except any that an order of spins or orbitals brings, so the crystal may be unstable against one.", "The values with spin–orbit coupling rest on a further run, with no atom moved. All the others leave it out. In our tests on six compounds, our DFT code and VASP differed by 0.01 eV per atom on average in the coupling's effect on the formation energy.", "The hull is built from a list of measured and predicted phases of these elements, in the same method. Most of those were relaxed by a learned potential and then loosely by DFT, which in a few left the potential's cell as it was.", "Without spin–orbit coupling, which lowers free atoms of Tl, Pb, Bi and Po, the cohesive energy is too high.", "A label such as Cl1 counts that element's sites, in the structure's order.", "The formation energy is relative to hcp Tl, grey Sn and Cl₂ molecules.", "Our list of phases has no other structure of this formula, so none was compared.", "Without spin–orbit coupling, the gap in r²SCAN+rVV10 of a halide of Tl or Pb is typically about 10% too narrow."], "values": {"formation_energy_eV_per_atom": -1.239, "energy_above_hull_meV_per_atom": 0, "cohesive_energy_eV_per_atom": 3.22, "band_gap_eV": 3.17, "gap_is_direct": false, "least_direct_gap_eV": 3.3, "density_g_per_cm3": 4.73, "volume_Å3_per_atom": 27.14, "magnetic_order": "none", "formation_energy_with_spin_orbit_eV_per_atom": -1.208, "band_gap_with_spin_orbit_eV": 3.12, "least_direct_gap_with_spin_orbit_eV": 3.23, "dimensions_of_bonding": 3, "is_polar": false, "nearest_neighbours_Å": {"Sn–Cl": 2.6, "Tl–Cl": 3.35}, "neighbours": {"Tl": "10 Cl (8 at 3.35 and 2 at 3.43 Å)", "Sn": "8 Cl (2 at 2.60, 2 at 2.94 and 4 at 3.29 Å, the nearest two 92° apart)", "Cl1": "4 Sn at 2.94 Å and 2 Tl at 3.43 Å", "Cl2": "3 Sn (1 at 2.60 and 2 at 3.29 Å) and 2 Tl at 3.35 Å"}, "shortest_distances_of_other_pairs_Å": {"Sn–Sn": 3.93}, "lowest_mixture_of_other_formulas": [{"formula": "TlSnCl3", "space_group": "P2_1/c", "share_of_atoms": 0.625, "formation_energy_eV_per_atom": -1.225, "structure_is_by_analogy": true}, {"formula": "SnCl2", "space_group": "Pnma", "share_of_atoms": 0.375, "formation_energy_eV_per_atom": -1.218, "structure_is_from": "the Materials Project"}], "energy_above_that_mixture_meV_per_atom": -16}, "structure": {"cell": {"a": 7.959, "c": 13.709}, "sites": [["Tl", "4a", 0, 0, 0.25], ["Sn", "8h", 0.1744, 0.6744, 0], ["Cl", "4c", 0, 0, 0], ["Cl", "16l", 0.1652, 0.6652, 0.3635]], "relaxed_in": "r²SCAN+rVV10", "before_relaxation": {"source": "a calculated one, made by putting other elements into a structure from the Materials Project or the Crystallography Open Database and relaxing it with the learned potential PET-OMat", "space_group": "I4/mcm", "cell": {"a": 8.093, "c": 14.475}, "sites": [["Tl", "4a", 0, 0, 0.25], ["Sn", "8h", 0.1758, 0.6758, 0], ["Cl", "4c", 0, 0, 0], ["Cl", "16l", 0.166, 0.666, 0.3693]]}}, "notes_on_the_results": {"notes": ["Through its 10 Cl, Tl shares faces with 8 Sn, edges with 4 Tl, and corners with 2 Tl and 8 Sn. Through its 8 Cl, Sn shares faces with 4 Tl and 5 Sn, and corners with 4 Tl and 2 Sn.", "The relaxed crystal is itself among the listed phases, one built by analogy with a form of TlSn₂Br₅.", "No moments survive from a start with parallel spins.", "The band gap is indirect, from a point near k = (0.64, 0.36, 0) to the zone-boundary point k = (0, 0, 1). The least direct gap lies at a point near k = (0.27, 0.27, 0.95). Here k is in the reciprocal axes of the conventional cell."], "on_the_method": {"known_error": "On compounds with a large volume per atom in our tests, it missed measured formation enthalpies by 0.06 eV per atom and volumes by 1.7% on average. Its competing phases and elements may have used any of our builds. Put on one zero, their energies agreed within 0.13 meV per atom in nine of ten, but about one magnetic run in fifty ended in another state."}}, "run_times": {"relaxation_and_ground_state": ["The learned potential PET-MAD, first guess at the structure, which DFT may not use (16 atoms): 14 s on 4 vCPUs (AMD EPYC).", "Our DFT code, r²SCAN+rVV10 single point, 2 runs (16 atoms): 15 s (16 k-points) and 24 s (3×3×3 k-mesh, spin-polarised) on 4 vCPUs (Intel Xeon).", "Our DFT code, r²SCAN+rVV10 relaxation, 2 runs (16 atoms): 13 s (3×3×3 k-mesh, 8 steps) and 13 s (5×5×5 k-mesh, 2 steps) on 16 vCPUs (Intel Xeon).", "Our DFT code, r²SCAN+rVV10 single point with band energies, 2 runs (16 atoms, 3×3×3 k-mesh): 16 s (bands at 42 k-points) and 18 s (bands at 50 k-points) on 16 vCPUs (Intel Xeon).", "Our DFT code, r²SCAN+rVV10 single point with band energies (16 atoms, 3×3×3 k-mesh, bands at 10 k-points): 16 s on 4 vCPUs (Intel Xeon).", "Our DFT code, r²SCAN+rVV10+SOC single point with band energies (16 atoms, 16 k-points, bands at 10 k-points): 12 s on 16 vCPUs (Intel Xeon).", "Together these used 24 vCPU-minutes."]}}